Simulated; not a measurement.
{"material": "amorphous Al₃₈Hf₃₂Sc₁₆Ta₁₄ oxide", "nominal_atomic_percent": {"Al": 13.57, "Hf": 11.43, "O": 64.29, "Sc": 5.71, "Ta": 5.0}, "how_its_cells_were_made": "The learned potential PET-MAD-S 1.6 cooled 6 melts of about 99 atoms (starting temperature 3800 to 4400 K) at 84 to 96 K/ps, with its pressure corrected to DFT's, to 45% of their starting temperature, and then to 300 K in a few ps. VASP, in r²SCAN+rVV10 without spin, then relaxed each glass's atoms and volume at 0 K. Springs kept the hot anions from pairing. So fast a quench leaves more disorder than a real glass has, and the composition may really crystallise or unmix.", "cell": "Number 2 of 5. One cell's values scatter about the glass's.", "atoms_in_the_cell": {"Al": 14, "Hf": 12, "O": 65, "Sc": 5, "Ta": 5}, "structure": {"method": "A learned potential's quench, last relaxed in r²SCAN+rVV10 by our DFT code.", "cubic_cell_side_angstrom": 10.754, "positions_angstrom": {"Al": [[6.51, 0.02, 5.59], [8.31, 3.12, 1.56], [2.31, 4.14, 5.56], [3.02, 7.29, 5.31], [8.64, 8.05, 6.26], [9.71, 2.05, 7.62], [0.48, 6.11, 5.51], [3.34, 9.97, 5.14], [5.49, 3.92, 2.08], [10.03, 6.91, 2.66], [3.96, 2.18, 9.77], [5.1, 9.77, 2.96], [2.31, 8.12, 2.37], [10.56, 4.35, 2.81]], "Hf": [[3.1, 2.07, 3.35], [0.94, 0.77, 9.18], [8.25, 9.78, 3.39], [4.53, 2.41, 6.48], [0.81, 9.33, 6.85], [0.43, 1.13, 4.97], [7.84, 8.29, 0.74], [5.67, 8.11, 6.58], [8.41, 5.29, 7.22], [0.37, 10.32, 1.98], [4.34, 5.06, 8.47], [1.21, 4.53, 8.42]], "O": [[4.39, 9.55, 9.39], [3.93, 3.57, 4.75], [5.3, 5.65, 2.58], [0.73, 4.61, 6.43], [4.88, 7.11, 8.21], [7.56, 8.92, 5.15], [3.62, 1.04, 5.19], [2.82, 3.65, 9.81], [3.52, 8.76, 6.59], [2.05, 9.57, 1.31], [7.43, 0.63, 4.22], [10.71, 0.56, 0.22], [2.57, 6.21, 8.36], [1.56, 10.2, 5.2], [5.35, 3.45, 9.36], [2.54, 1.08, 10.27], [1.63, 9.39, 8.72], [4.23, 5.36, 10.75], [2.97, 8.5, 4.01], [0.69, 0.71, 7.09], [6.22, 10.0, 7.17], [1.32, 3.79, 2.08], [9.16, 9.83, 1.36], [9.23, 3.22, 3.07], [8.5, 7.74, 2.7], [7.35, 7.13, 7.09], [1.31, 7.57, 6.08], [4.83, 6.81, 5.3], [5.16, 9.78, 4.75], [6.64, 9.58, 2.2], [9.56, 6.59, 6.04], [7.33, 1.54, 9.55], [0.99, 5.24, 10.47], [4.1, 0.42, 2.56], [7.47, 5.3, 9.1], [5.37, 4.43, 6.85], [9.54, 2.0, 5.84], [9.81, 5.47, 1.64], [2.98, 3.81, 7.26], [3.23, 7.65, 10.57], [3.84, 3.32, 1.8], [10.11, 5.38, 8.41], [9.23, 7.43, 10.54], [9.68, 9.25, 6.88], [9.56, 0.7, 8.81], [7.46, 9.82, 10.14], [4.28, 8.55, 1.92], [1.39, 1.04, 2.96], [8.17, 1.41, 1.35], [8.98, 3.53, 10.7], [2.34, 5.74, 4.89], [1.53, 2.79, 4.7], [10.05, 10.61, 3.77], [10.66, 5.75, 3.88], [0.4, 2.68, 8.62], [2.65, 6.34, 1.86], [5.02, 1.05, 10.67], [4.28, 1.4, 8.16], [8.41, 3.27, 7.94], [6.24, 7.21, 0.3], [0.5, 8.18, 2.57], [6.31, 3.37, 3.52], [7.62, 4.54, 5.5], [6.76, 3.76, 0.89], [6.35, 1.76, 6.12]], "Sc": [[5.66, 4.93, 4.86], [7.84, 2.66, 4.72], [9.64, 5.56, 10.37], [5.87, 0.15, 9.01], [3.72, 10.43, 0.5]], "Ta": [[7.29, 3.5, 9.63], [8.69, 0.47, 10.58], [3.23, 8.12, 8.84], [4.69, 6.79, 1.17], [2.41, 4.67, 0.81]]}}, "density": {"method": "The volume that VASP's r²SCAN+rVV10 gave after the learned potential's quench.", "known_error": "It was 4% from the measured density (root mean square) in 45 oxide glasses and dense films.", "g_per_cm3": 6.26}, "thermal_conductivity": {"method": "Calculated by the harmonic theory of Allen and Feldman, in r²SCAN+rVV10 without spin, by our plane-wave PAW DFT code. That relaxed the cell's atoms again at its volume, to 0.003 eV/Å, and found its force constants by perturbation theory, at 500 eV and Γ. They were interpolated to 4×4×4 wavevectors, with the long-ranged forces of the Born charges. A mode's diffusivity sums its couplings to the others by the heat flux, and we gave that sum's delta function a Gaussian's standard deviation of 1.3 meV, which is four spacings of the lower half of the modes. The modes have Bose–Einstein statistics, and the structure is frozen at every temperature. Anharmonicity, the long free paths of sound waves, any electrons' heat and a film's interfaces are left out.", "known_error": "It usually reads low, and it failed its check on films. For about 55 bulk oxide glasses at room temperature, it gave a median 0.8 of the measured value, and 0.65 to 1.1 for eight in ten. About a quarter of those were measured as diffusivities, which we multiplied by our own heat capacities. For 19 oxide and nitride films the median was 0.8 too, but that range was 0.5 to 1.6, and it predicted the changes between one laboratory's films no better than assuming none. In–Zn and In–Ga–Zn oxides read 0.45 to 0.75, and no oxide of Hf or Zr could be checked. Other temperatures are nearly unchecked, and the cold values can be much lower still, as Si₃N₄'s was at 100 K.", "cautions": ["Some of these results are doubtful; see the notes after them."], "at_300_k_w_per_m_k": 0.836, "along_x_y_and_z_at_300_k_w_per_m_k": [0.848, 0.884, 0.775], "by_temperature_w_per_m_k": {"100 K": 0.375, "150 K": 0.539, "200 K": 0.668, "250 K": 0.764, "300 K": 0.836, "400 K": 0.928, "500 K": 0.981, "600 K": 1.01}, "notes_on_the_results": {"cautions": ["In this cell, some interpolated modes away from Γ are imaginary, and are left out."]}}, "dielectric_response": {"method": "Perturbation theory in r²SCAN+rVV10 by our DFT code, on a shifted 2×2×2 mesh, with the ions' part from the harmonic modes at Γ. One soft mode can dominate that part in a cell.", "known_error": "These weren't themselves checked against measurements. In 356 oxide cells both constants were a median 2% above those of a method in VASP, whose static constant erred by about 25% against measured oxides. That one was 1.6 to 1.8 times too high for five of nine films with much La or Zr, and only 0.4 to 0.6 of the four highest measured constants, those of Nb₂O₅, SrTa₂O₆, LaLuO₃ and a bismuth borate.", "electronic_dielectric_constant": 3.7, "static_dielectric_constant": 15.4, "mean_born_charges_e": {"Al": 2.93, "Hf": 4.76, "O": -2.23, "Sc": 3.9, "Ta": 5.44}}, "notes_on_the_results": {"remarks": ["One melt gave no relaxation. The relaxation stalled."]}, "run_times": ["r²SCAN+rVV10 relaxation, perturbation theory with a field and Allen–Feldman sums in our DFT code (101 atoms): 583 s on 16 vCPUs (AMD EPYC)."]}